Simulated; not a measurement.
{"formula": "Na4Sc3CrO8", "space_group": "R-3m", "property": "refractive index and optical absorption", "method": {"name": "r²SCAN+U by independent particles, moved to HSE06's gap, without excitons, local fields, phonons or spin–orbit coupling", "program": "dft", "known_error": "We have no test on magnets, and in our tests on 54 other crystals with direct gaps over 1.2 eV, it missed the refractive index measured below the gap by 3% on average."}, "notes": ["In a magnet one shift for all transitions is crude, and those within an ion's own shell, which colour many such crystals, are missing.", "The onsets share the error of HSE06's gap. In our tests on 44 magnetic insulators of 3d metals, HSE06 missed the measured gap, mostly an edge of absorption, by 0.7 eV on average, and was usually too wide.", "The remaining notes are on the crystal's structure and ground state.", "In our tests on oxides, the gap in r²SCAN with a U missed measured ones by 0.5 eV on average, and was about as often too wide as too narrow.", "r²SCAN+U can choose the wrong magnetic order, or give one to a crystal that really has none."], "caution": "Some of these results are doubtful; see the notes after them.", "values": {"refractive_index_at_long_wavelengths": 1.85, "electronic_permittivity": 3.44, "refractive_index_at_589_nm": 1.88, "refractive_index_at_589_nm_by_polarisation": {"across c": 1.92, "along c": 1.8}, "birefringence_at_long_wavelengths": 0.112, "birefringence_at_589_nm": 0.121, "abbe_number": 40, "onset_of_direct_absorption_at_1_per_μm_eV": 5.29, "onset_above_band_gap_eV": 0.46, "onset_of_direct_absorption_at_10_per_μm_eV": 6.12, "direct_absorption_at_589_nm_per_μm": 0, "efficiency_of_an_ideal_solar_cell_0.5_μm_thick_by_direct_absorption_percent": 0.0}, "structure": {"cell": {"a": 6.221, "c": 16.14}, "sites": [["Na", "3a", 0, 0, 0], ["Na", "9e", 0.5, 0, 0], ["Sc", "9d", 0.5, 0, 0.5], ["Cr", "3b", 0, 0, 0.5], ["O", "6c", 0, 0, 0.235], ["O", "18h", 0.1623, 0.8377, 0.5677]], "relaxed_in": "r²SCAN+U (U = 1 eV on Cr)", "starting_structure": "a calculated one from the Alexandria database"}, "ground_state": {"method": "r²SCAN+U", "program": "dft", "energy_above_hull_meV_per_atom": 18, "magnetic_order": "antiferromagnetic"}, "notes_on_the_results": {"notes": ["Every transition is moved up by 1.49 eV, which makes the least direct gap 4.83 eV, as in HSE06. That is also its band gap. The calculated cell, of 32 atoms, is nearly 8 copies of a smaller one, whose bands it folds together, so the least direct gap here may be an indirect gap of that smaller cell.", "The transition across r²SCAN+U's least direct gap is forbidden or nearly so: its Kane energy 2|p|²/m is under 0.01 eV. The first transition at that point whose mean Kane energy is 1 eV or more lies 1.77 eV higher.", "Direct absorption that is under 1 per μm, but can still matter in a thick piece, begins at the least direct gap of 4.83 eV.", "Some polarisation reaches 1 per μm at 5.25 eV, but from 5.39 to 5.66 eV none does, and only at 5.75 eV do they all. By axis, it is first reached at 5.27 eV across c and 5.74 eV along c. In between, the strongest absorption falls back to 0.25 per μm, at 5.46 eV.", "Up to 12 eV, the mean ε₂, smoothed by 0.1 eV, has peaks of 4.7 at 7.2 eV, 4.4 at 9.3 eV and 6.2 at 10.5 eV.", "The order of its spins splits polarisations that the given structure makes alike, so the spread of the onsets is unsure, and the birefringence may owe something to that order.", "A weaker band lies below the main absorption, and the onset at 1 per μm may be either's."]}, "run_times": {"this_property": ["HSE06 single point with band energies (32 atoms, 18 k-points, bands at 7 k-points, spin-polarised): 2.7 min on 16 vCPUs (Intel Xeon).", "r²SCAN+U single point with independent-particle optics (32 atoms, 108 k-points, 255 bands, k·p interpolation between the k-points, spin-polarised): 63 s on 16 vCPUs (AMD EPYC).", "r²SCAN+U single point with independent-particle optics (32 atoms, 108 k-points, 1 k-point for the optics, 87 empty bands, spin-polarised): 2.4 min on 16 vCPUs (Intel Xeon).", "Together these used 99 vCPU-minutes."]}}